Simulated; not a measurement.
{"formula": "Y2RhBi", "space_group": "P2_1/m", "property": "Bader charges", "method": {"name": "r²SCAN+rVV10, with Bader's analysis of the density", "program": "our DFT code", "known_error": "In our tests on over 100 crystals, our DFT code's and VASP's mean charges of an element differed by 0.01 e in the median, and by about 0.3 e at most, in perchlorates, where our DFT code's match a calculation with all the electrons."}, "notes": ["A Bader charge is not an oxidation state: in a salt it's usually smaller, and in an alloy it also counts how the atoms share the space.", "Our own script averages the atoms' charges, and gives any maximum of the density on a bond between two like atoms of a non-metal or metalloid to those atoms.", "Electrons between the atoms, as in an electride, count as an atom's unless the density has a maximum there.", "The values leave out spin–orbit coupling."], "values": {"mean_charges_e": {"Y": 1.62, "Rh": -1.87, "Bi": -1.38}, "mean_basin_volumes_Å3": {"Y": 16.7, "Rh": 30.0, "Bi": 37.3}}, "structure": {"cell": {"a": 6.194, "b": 4.287, "c": 8.158, "beta": 111.65}, "sites": [["Y", "2e", 0.163, 0.25, 0.3978], ["Y", "2e", 0.7551, 0.25, 0.9537], ["Rh", "2e", 0.1197, 0.25, 0.7917], ["Bi", "2e", 0.6074, 0.25, 0.2921]], "relaxed_in": "r²SCAN+rVV10", "starting_structure": "a calculated one from the Alexandria database"}, "ground_state": {"method": "r²SCAN+rVV10", "program": "our DFT code", "energy_above_hull_meV_per_atom": 86, "magnetic_order": "none"}, "run_times": {"this_property": ["Our DFT code, r²SCAN+rVV10 single point with Bader charges (8 atoms, 432 k-points): 22 s on 16 vCPUs (Intel Xeon)."]}}